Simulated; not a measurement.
{"formula": "AcMg2Au", "space_group": "Cmcm", "property": "optical response and colour of a metal", "method": {"name": "r²SCAN", "program": "dft", "known_error": "In our tests on 21 metals, its reflectance near 633 nm missed the measured one by 4 percentage points in the median, but by 19 to 28 in copper, TiN and AuAl₂, and in an earlier test by 38 in VN."}, "notes": ["The spectrum is that of independent particles, without local fields or spin–orbit coupling. The free electrons' damping isn't calculated, but taken as 0.1 eV. The transitions between bands are smeared by 0.1 eV, and their lifetimes, which would smooth peaks and dips, are left out.", "A reflectance is a flat surface's at normal incidence, and the colour is that of its mirror reflection in daylight. They and ε are means over polarisations. The film is free-standing and has that mean ε, and the sunlight is AM1.5G. The sphere is far smaller than the wavelength, and a value for a range is a mean over photon energy. The dip is the lowest clear local minimum from 390 to 750 nm, and its place is only rough.", "r²SCAN puts the filled d bands of Au too high, so any transitions from them begin too low, in a true metal by some tenths of an eV.", "The lowest plasmon is taken as the first energy at which ε₁ rises through zero with an ε₂ under 2, or under 5 if that zero is sharp. The strongest peak of energy loss can lie far higher. Over 8 eV ε₁ often grazes zero, so the plasmon can be many eV wide, and another zero could have counted. Its energy hasn't been tested against measurement."], "values": {"unscreened_plasma_energy_of_free_electrons_eV": 3.84, "least_unscreened_plasma_energy_over_polarisations_eV": 3.32, "polarisation_of_plasmon_and_onset": "along a", "lowest_plasmon_eV": 11.02, "interband_onset_eV": null, "reflectance_percent": {"450 nm": 61, "550 nm": 67, "633 nm": 62, "650 nm": 61}, "permittivity_at_633_nm": {"ε1": -5.2, "ε2": 26}, "dip_in_reflectance": {"wavelength_nm": 690, "reflectance_percent": 60}, "interband_ε2": {"0.5 eV": 56, "0.75 eV": 46, "1 eV": 32, "1.25 eV": 27, "1.5 eV": 28, "2 eV": 25, "3 eV": 9.3, "5 eV": 3.2}, "plasmonic_quality_−ε1/ε2_at_633_nm": 0.2, "colour_CIELAB": {"L*": 85, "a*": -4, "b*": 3, "C*": 5}, "sunlight_absorbed_by_an_opaque_piece_percent": 36, "daylight_through_a_10_nm_film_percent": 21, "width_of_hyperbolic_range_eV": 0.0, "absorption_of_a_small_sphere_in_water_um2_per_um3": {"400 to 700 nm": 17, "700 to 1350 nm": 5.0}, "mean_interband_ε2_from_800_to_2500_nm": 36}, "structure": {"cell": {"a": 4.6, "b": 11.074, "c": 8.258}, "sites": [["Ac", "4c", 0, 0.0557, 0.25], ["Mg", "8f", 0, 0.342, 0.0569], ["Au", "4c", 0, 0.7699, 0.25]], "relaxed_in": "r²SCAN", "starting_structure": "a calculated one from the Open Quantum Materials Database"}, "ground_state": {"method": "r²SCAN", "program": "dft", "energy_above_hull_meV_per_atom": 0, "magnetic_order": "none"}, "notes_on_the_results": {"notes": ["The free electrons' plasma energy is 3.84 eV (4.6 along a, 3.5 along b and 3.3 along c). The plasmon is given for light polarised along a, where the crystal conducts best. With the transitions between bands, the lowest plasmon lies at 11.02 eV, where that polarisation's ε₁ rises through zero and ε₂, with the free electrons' part, is 0.56.", "Up to 8 eV, the mean ε₂ of the transitions between bands has a local peak of 3.1 at 6.6 eV. For light polarised along a, the ε₂ of the transitions between bands is already over 1 at 0.3 eV, the lowest energy that is looked at, so no onset is given. A clear window, in which it stays under 1 just above the plasmon, is looked for only where the plasmon lies under 5 eV.", "At 633 nm, by axis, ε is −7.3 + 19i along a, −9.3 + 26i along b and 0.92 + 31i along c. Depending on the polarisation, it reflects 61% along a, 65% along b and 60% along c, a contrast of 5 points.", "Between 0.5 and 5 eV, a small sphere of it in water absorbs with its most prominent peak at 4.88 eV, where its cross-section for each volume is 140 μm² per μm³ and ε is −2.9 + 2.3i for the polarisation that absorbs most. The sphere's plasmon needs ε₁ near −3.5 and a small ε₂.", "From 1.21 eV to 1.97 eV, ε₁ is negative for one polarisation and positive for another, and that is the widest of several such stretches. But to count as hyperbolic it has to be larger in size than ε₂ in both, and no such range is 0.05 eV wide. Within that stretch it comes nearest at 1.84 eV, where ε is −7.3 + 18i along a, −8.1 + 27i along b and 4.9 + 26i along c."]}, "run_times": {"this_property": ["r²SCAN single point with independent-particle optics (8 atoms, 288 k-points, 83 empty bands, k·p interpolation between the k-points): 17 min on 4 vCPUs (AMD EPYC)."]}}